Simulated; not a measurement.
{"formula": "NaAuF4", "space_group": "I4/mcm", "property": "Seebeck coefficient against doping and temperature", "of": {"carriers": "holes"}, "method": {"name": "Boltzmann equation at a constant relaxation time, on r²SCAN's bands with spin–orbit coupling", "program": "The DFT code and BoltzTraP2 26.3.1", "known_error": "In our only tests with gaps over 1 eV in r²SCAN, on three oxides and TiCoSb, whose gaps reach 2.2 eV, it fell short of all 14 measured coefficients, typically by a third."}, "notes": ["BoltzTraP2 interpolated the bands from 130 k-points that symmetry leaves distinct, and misses further points near the edges by about 1 meV.", "Each mass is that of one parabolic band with as many holes and the same conductivity or Seebeck coefficient.", "The values without an axis are for grains of all orientations side by side.", "While one sign of carrier conducts, the coefficient depends on how the relaxation time changes with energy, and not on its length. The second set of values has scattering in proportion to the density of states, which in doped crystals missed measurements by more, nearly always falling short, and sometimes had the wrong sign.", "Doping only moves the Fermi level in the static crystal's bands, which is crude at 10²¹ per cm³. Phonon drag and polarons are left out, and whether the crystal can be so doped or so heated isn't calculated.", "The remaining notes are on the crystal's structure and ground state.", "In our tests on compounds of Rh, Ir, Pd, Pt or Au with oxygen or a halogen, the gap in r²SCAN was typically 30 to 50% narrower than HSE06's, which may itself be too wide."], "caution": "Some of these results are doubtful; see the notes after them.", "values": {"net_doping_per_cm3": [1e+18, 1e+19, 1e+20, 1e+21], "seebeck_coefficient_microvolt_per_K": {"300 K": [762, 564, 368, 189], "600 K": [845, 646, 448, 252], "900 K": [870, 672, 473, 274]}, "seebeck_coefficient_with_scattering_by_density_of_states_microvolt_per_K": {"300 K": [658, 461, 268, 113], "600 K": [798, 600, 403, 219], "900 K": [849, 651, 453, 258]}, "seebeck_coefficient_by_axis_microvolt_per_K": {"a": {"300 K": [776, 578, 383, 204], "600 K": [857, 659, 461, 264], "900 K": [879, 680, 482, 282]}, "c": {"300 K": [724, 526, 330, 143], "600 K": [790, 591, 393, 195], "900 K": [817, 619, 420, 220]}}, "conductivity_over_relaxation_time_1e18_per_ohm_m_s": {"300 K": [0.0068, 0.068, 0.67, 6.0], "600 K": [0.005, 0.05, 0.5, 4.8], "900 K": [0.0042, 0.042, 0.42, 4.0]}, "conductivity_over_relaxation_time_by_axis_1e18_per_ohm_m_s": {"a": {"300 K": [0.0074, 0.074, 0.73, 6.8], "600 K": [0.0061, 0.061, 0.61, 5.9], "900 K": [0.0054, 0.054, 0.54, 5.3]}, "c": {"300 K": [0.0056, 0.055, 0.54, 4.3], "600 K": [0.0028, 0.028, 0.27, 2.4], "900 K": [0.0018, 0.018, 0.18, 1.6]}}, "fermi_level_below_the_valence_band_top_eV": {"300 K": [-0.16, -0.1, -0.04, 0.03], "600 K": [-0.39, -0.27, -0.15, -0.02], "900 K": [-0.63, -0.45, -0.27, -0.09]}, "conductivity_mass_in_electron_masses": {"300 K": [4.2, 4.2, 4.2, 4.7], "600 K": [5.6, 5.6, 5.7, 5.9], "900 K": [6.8, 6.8, 6.8, 7.0]}, "seebeck_mass_in_electron_masses": {"300 K": [8.0, 8.0, 8.1, 8.7], "600 K": [7.6, 7.6, 7.6, 7.5], "900 K": [6.2, 6.1, 6.1, 5.9]}, "highest_power_factor_over_relaxation_time_1e10_W_per_m_K2_s": {"300 K": 21, "600 K": 30, "900 K": 30}, "doping_at_that_power_factor_per_cm3": {"300 K": 1e+21, "600 K": 1e+21, "900 K": 1e+21}, "seebeck_coefficient_at_that_power_factor_microvolt_per_K": {"300 K": 189, "600 K": 252, "900 K": 274}, "gap_of_these_bands_eV": 2.55}, "structure": {"cell": {"a": 5.614, "c": 10.438}, "sites": [["Na", "4a", 0, 0, 0.25], ["Au", "4d", 0, 0.5, 0], ["F", "16l", 0.1736, 0.6736, 0.1305]], "relaxed_in": "r²SCAN", "starting_structure": "a measured one from the Crystallography Open Database"}, "ground_state": {"method": "r²SCAN", "program": "dft", "energy_above_hull_meV_per_atom": 0, "magnetic_order": "none"}, "notes_on_the_results": {"notes": ["The bands have a gap of 2.55 eV, against a gap of 2.59 eV without spin–orbit coupling.", "Within 0.3 eV of their top, the valence bands have maxima at the zone-boundary point k = (0.5, 0.5, 0) (2 valleys), at the zone-boundary point k = (0, 0, 1) (one valley, 0.03 eV lower) and at Γ (one valley, 0.03 eV lower). Here k is in the reciprocal axes of the conventional cell. Valleys with a barrier of under 15 meV between them count as one.", "The highest power factor is sought among the dopings of 10¹⁷ to 10²¹ per cm³ that give the coefficient the carriers' own sign, and leave the Fermi level within 0.5 eV of the gap. At 300, 600 and 900 K it is still rising at one of those limits.", "The remaining notes are on the crystal's structure and ground state.", "Learned potentials relaxed some other structures of this formula and put them higher, and DFT didn't calculate them, so one may still be lower."]}, "run_times": {"this_property": ["r²SCAN+SOC single point with band energies, 2 runs (12 atoms, 75 k-points): 12 s (bands at 30 k-points) and 30 s (bands at 132 k-points) on 16 vCPUs (Intel Xeon).", "BoltzTraP2, band interpolation and Boltzmann transport (12 atoms, 8 bands, 130 irreducible k-points): 5 s on 4 vCPUs (AMD EPYC).", "BoltzTraP2, band interpolation and search for valleys (12 atoms, 8 bands, 130 irreducible k-points): 2 s on 4 vCPUs (AMD EPYC).", "Together these used 12 vCPU-minutes."]}}